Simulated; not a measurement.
{"formula": "MnTi2SbO8", "space_group": "Cmmm", "property": "Bader charges", "method": {"name": "r²SCAN+U (U = 1.7 eV on Mn and 1.4 eV on Ti), with Bader's analysis of the density", "program": "our DFT code", "known_error": "In our tests on over 100 crystals, our DFT code's and VASP's mean charges of an element differed by 0.01 e in the median, and by about 0.3 e at most, in perchlorates, where our DFT code's match a calculation with all the electrons."}, "notes": ["Sites are numbered by element in the order of the structure's list, and are given only where an element's atoms differ by 0.05 e or more.", "A Bader charge is not an oxidation state: in a salt it's usually smaller, and in an alloy it also counts how the atoms share the space.", "Our own script averages the atoms' charges, and gives any maximum of the density on a bond between two like atoms of a non-metal or metalloid to those atoms.", "The values leave out spin–orbit coupling.", "The remaining notes are on the crystal's structure and ground state.", "In our tests on oxides, the gap in r²SCAN with a U missed measured ones by 0.5 eV on average, and was about as often too wide as too narrow.", "r²SCAN+U can choose the wrong magnetic order, or give one to a crystal that really has none."], "values": {"mean_charges_e": {"Mn": 1.91, "Ti": 2.41, "Sb": 3.1, "O": -1.23}, "charges_of_unlike_sites_e": {"O1": -1.16, "O2": -1.28, "O3": -1.23}, "mean_basin_volumes_Å3": {"Mn": 7.6, "Ti": 6.9, "Sb": 8.9, "O": 12.5}}, "structure": {"cell": {"a": 6.547, "b": 6.652, "c": 5.97}, "sites": [["Mn", "2a", 0, 0, 0], ["Ti", "4l", 0, 0.5, 0.2388], ["Sb", "2d", 0, 0, 0.5], ["O", "4i", 0, 0.3161, 0], ["O", "4j", 0, 0.3038, 0.5], ["O", "8o", 0.1946, 0, 0.2475]], "relaxed_in": "r²SCAN+U (U = 1.7 eV on Mn and 1.4 eV on Ti)", "starting_structure": "a calculated one from the Alexandria database"}, "ground_state": {"method": "r²SCAN+U", "program": "our DFT code", "energy_above_hull_meV_per_atom": 7, "magnetic_order": "antiferromagnetic"}, "run_times": {"this_property": ["Our DFT code, r²SCAN+U single point with Bader charges (24 atoms, 144 k-points, spin-polarised): 27 s on 16 vCPUs (AMD EPYC)."]}}